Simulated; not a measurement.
{"formula": "Mg2Zr2NiPtZn2", "space_group": "P-4m2", "property": "relaxed structure and formation energy", "method": {"name": "r²SCAN", "program": "dft", "known_error": "On alloys and other crystals with few anions or none in our tests, it missed measured formation enthalpies by 0.05 eV per atom and volumes by 1.5% on average. Its competing phases and elements may have used any of our builds. Put on one zero, their energies agreed within 0.13 meV per atom in nine of ten, but about one magnetic run in fifty ended in another state."}, "notes": ["A learned potential took the relaxation's first steps, and DFT finished it. No distortion of lower symmetry was looked for, except any that an order of spins or orbitals brings, so the crystal may be unstable against one.", "The values with spin–orbit coupling rest on a further run, with no atom moved. All the others leave it out.", "The hull is built from a list of measured and predicted phases of these elements, in the same method. Most of those were relaxed by a learned potential and then loosely by DFT, which in a few left the potential's cell as it was.", "In our tests the cohesive energies of 22 transition metals missed by 0.4 eV per atom on average, and a compound carries its elements' errors in proportion.", "The states at the Fermi level are averaged over about 0.1 eV.", "A label such as Zn1 counts that element's sites, in the structure's order.", "Our list of phases has no other structure of this formula, so none was compared."], "structure": {"cell": {"a": 4.542, "c": 6.446}, "sites": [["Mg", "2g", 0, 0.5, 0.247], ["Zr", "2g", 0, 0.5, 0.7581], ["Ni", "1a", 0, 0, 0], ["Pt", "1c", 0.5, 0.5, 0.5], ["Zn", "1b", 0.5, 0.5, 0], ["Zn", "1d", 0, 0, 0.5]], "relaxed_in": "r²SCAN", "before_relaxation": {"source": "a calculated one from the Open Quantum Materials Database", "space_group": "P-4m2", "cell": {"a": 4.57, "c": 6.469}, "sites": [["Mg", "2g", 0, 0.5, 0.2462], ["Zr", "2g", 0, 0.5, 0.7577], ["Ni", "1a", 0, 0, 0], ["Pt", "1c", 0.5, 0.5, 0.5], ["Zn", "1b", 0.5, 0.5, 0], ["Zn", "1d", 0, 0, 0.5]]}}, "values": {"formation_energy_eV_per_atom": -0.503, "energy_above_hull_meV_per_atom": 52, "cohesive_energy_eV_per_atom": 4.01, "band_gap_eV": 0.0, "states_at_fermi_level_per_eV_per_atom": 0.47, "unenhanced_sommerfeld_coefficient_mJ_per_K2_per_mol_of_atoms": 1.1, "density_g_per_cm3": 7.69, "volume_Å3_per_atom": 16.62, "magnetic_order": "none", "formation_energy_with_spin_orbit_eV_per_atom": -0.5, "band_gap_with_spin_orbit_eV": 0.0, "states_at_fermi_level_with_spin_orbit_per_eV_per_atom": 0.45, "dimensions_of_bonding": 3, "is_polar": false, "nearest_neighbours_Å": {"Zr–Ni": 2.75, "Zr–Zn": 2.75, "Mg–Ni": 2.77, "Mg–Zn": 2.77, "Mg–Pt": 2.8}, "neighbours": {"Mg": "2 Ni at 2.77 Å, 4 Zn (2 at 2.77 and 2 at 2.80 Å), 2 Pt at 2.80 Å and 6 Zr (1 at 3.15, 4 at 3.21 and 1 at 3.29 Å)", "Zr": "2 Ni at 2.75 Å, 4 Zn (2 at 2.75 and 2 at 2.82 Å), 2 Pt at 2.82 Å and 6 Mg (1 at 3.15, 4 at 3.21 and 1 at 3.29 Å)", "Ni": "4 Zr at 2.75 Å, 4 Mg at 2.77 Å and 6 Zn (4 at 3.21 and 2 at 3.22 Å)", "Pt": "4 Mg at 2.80 Å, 4 Zr at 2.82 Å and 6 Zn (4 at 3.21 and 2 at 3.22 Å)", "Zn1": "4 Zr at 2.75 Å, 4 Mg at 2.77 Å, 4 Ni at 3.21 Å and 2 Pt at 3.22 Å", "Zn2": "4 Mg at 2.80 Å, 4 Zr at 2.82 Å, 4 Pt at 3.21 Å and 2 Ni at 3.22 Å"}, "lowest_mixture_of_other_formulas": [{"formula": "ZrNiZn", "space_group": "P-62m", "share_of_atoms": 0.375, "formation_energy_eV_per_atom": -0.448, "structure_is_from": "OQMD"}, {"formula": "Mg3Pt", "space_group": "P6_3cm", "share_of_atoms": 0.25, "formation_energy_eV_per_atom": -0.62, "structure_is_from": "the Materials Project"}, {"formula": "ZrZn2", "space_group": "Fd-3m", "share_of_atoms": 0.188, "formation_energy_eV_per_atom": -0.374, "structure_is_from": "the Materials Project"}, {"formula": "MgZrPt", "space_group": "Pnma", "share_of_atoms": 0.188, "formation_energy_eV_per_atom": -0.863, "structure_is_by_analogy": true}], "energy_above_that_mixture_meV_per_atom": 52}, "notes_on_the_results": {"notes": ["The formation energy is relative to hcp Mg, ω-Zr (lower in r²SCAN than its usual form), ferromagnetic fcc Ni, fcc Pt and hcp Zn.", "No lower state came from starting with parallel or opposed spins."]}, "run_times": {"relaxation_and_ground_state": ["The learned potential PET-OMat, first guess at the structure, which DFT may not use (8 atoms): 8 s on 4 vCPUs (AMD EPYC).", "r²SCAN single point, 9 runs: from 13 s (8 atoms, 256 k-points, light settings) to 41 s (16 atoms, 128 k-points, spin-polarised, light settings) on 4 vCPUs (AMD EPYC), summing to 3.7 min.", "r²SCAN single point (16 atoms, 128 k-points, spin-polarised, light settings): 15 s on 16 vCPUs (AMD EPYC).", "r²SCAN relaxation (8 atoms, 256 k-points, 5 steps): 22 s on 4 vCPUs (AMD EPYC).", "r²SCAN single point with band energies (8 atoms, 360 k-points, bands at 157 k-points): 24 s on 4 vCPUs (AMD EPYC).", "r²SCAN single point with density of states (8 atoms, 245 k-points, 1,960-point k-mesh for the density of states): 19 s on 4 vCPUs (AMD EPYC).", "r²SCAN+SOC single point with density of states (8 atoms, 245 k-points, 1,960-point k-mesh for the density of states): 38 s on 16 vCPUs (AMD EPYC).", "Together these used 34 vCPU-minutes."]}}